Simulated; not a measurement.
{"formula": "MnInF5", "space_group": "C2/c", "property": "effective masses", "method": {"name": "r²SCAN+U without spin–orbit coupling or phonons, as the bare bands' conductivity masses, averaged over each edge's carriers at 300 K", "program": "The DFT code and BoltzTraP2 26.3.1"}, "notes": ["A carrier's mass is the harmonic mean over directions.", "The distance to the next band is the least at one k-point, among the states within 0.1 eV of the edge.", "Spin–orbit coupling on its heavy atoms can change the masses markedly.", "The moments are held in their order, which a real crystal may have lost at 300 K. Another order, even of nearly the same energy, can halve or double a heavy mass.", "Values are capped at 50 mₑ. A heavier mass is only rough, and the interpolation's noise can make it far too light.", "These masses can depend strongly on the U, and with the same U two codes differed by a quarter in one of our tests. Real carriers in such a crystal may hop as small polarons, which are left out.", "Coordinates of k are in the reciprocal axes of the conventional cell.", "The remaining notes are on the crystal's structure and ground state.", "In our tests on five chlorides and bromides, the gap in r²SCAN with a U was up to 1.5 eV too narrow. We have tested no fluoride, whose gap may be several eV too narrow.", "r²SCAN+U can choose the wrong magnetic order, or give one to a crystal that really has none."], "caution": "Some of these results are doubtful; see the notes after them.", "values": {"electron_mass_mₑ": 0.54, "electron_masses_by_direction_mₑ": {"along b": 0.53, "across that direction": 0.55}, "electron_density_of_states_mass_mₑ": 0.54, "effective_density_of_conduction_states_at_300_K_per_cm3": 9.9e+18, "conduction_bottom_at": "Γ", "distance_to_the_next_conduction_band_of_its_spin_eV": 2.65, "hole_mass_mₑ": 6.9, "hole_masses_by_direction_mₑ": {"along a": 3.3, "along b": 8.3, "normal to the ab plane": "over 50"}, "hole_density_of_states_mass_mₑ": 8.8, "effective_density_of_valence_states_at_300_K_per_cm3": 6.5e+20, "valence_top_at": "zone-boundary point k = (0, 0, 0.5)", "distance_to_the_next_valence_band_of_its_spin_eV": 0.85}, "structure": {"cell": {"a": 8.978, "b": 6.526, "c": 7.869, "beta": 116.07}, "sites": [["Mn", "4e", 0, 0.472, 0.25], ["In", "4a", 0, 0, 0], ["F", "4e", 0, 0.1211, 0.25], ["F", "8f", 0.0262, 0.3068, 0.9563], ["F", "8f", 0.2498, 0.4532, 0.3602]], "relaxed_in": "r²SCAN+U (U = 1.7 eV on Mn)", "starting_structure": "a calculated one from the Alexandria database"}, "ground_state": {"method": "r²SCAN+U", "program": "dft", "energy_above_hull_meV_per_atom": 39, "magnetic_order": "antiferromagnetic"}, "notes_on_the_results": {"notes": ["The valence band comes within 0.02 eV of its top at Γ too.", "Holes, whose edge lies at the zone-boundary point k = (0, 0, 0.5): 3.27 mₑ along a, 8.30 along b and 180 normal to the ab plane, with a harmonic mean of 6.95. Their band comes within 0.02 eV of that edge at Γ, where the gap counts as direct. Their density-of-states mass, with all bands and valleys, is 8.77 mₑ. At the edge's own wavevector, the next band of its spin lies 1.05 eV lower. Among the states within 0.1 eV of the edge, that vertical distance falls to about 0.85 eV."], "on_the_method": {"known_error": "We have no test on magnets or on bands as narrow as its holes', whose masses depend strongly on the functional and the U, and whose real carriers often hop as small polarons."}}, "run_times": {"this_property": ["r²SCAN+U single point with band energies, 5 runs (14 atoms, 192 k-points, spin-polarised): from 24 s (bands at 80 k-points) to 63 s (bands at 289 k-points) on 16 vCPUs (AMD EPYC), summing to 3.8 min.", "BoltzTraP2, band interpolation and Boltzmann transport (14 atoms, 4 bands, 495 irreducible k-points): 5 s on 4 vCPUs (Intel Xeon).", "Together these used 61 vCPU-minutes."]}}